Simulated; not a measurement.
{"formula": "TlCoIrCl6", "space_group": "C2", "property": "Mössbauer parameters", "of": {"nucleus": "193Ir"}, "method": {"name": "r²SCAN+rVV10", "program": "dft", "known_error": "These runs use the DFT code's usual PAW data, as the ground state did."}, "notes": ["The hyperfine field rests on the calculated magnetic order, leaves out its orbital and dipolar parts, which can be as large, and isn't given as a value. It has hardly been tested at this nucleus, and may be several times off.", "Spin–orbit coupling is left out, which can move the gradients at and beside Tl and Ir. In our tests it moved some heavy elements' by next to nothing, and Bi's in Bi₂Se₃ by over half.", "The gradients are those of the magnetic state, whose order, uneven filling of the orbitals or slight distortion can give a site a gradient or an asymmetry that the structure's symmetry forbids.", "The remaining notes are on the crystal's structure and ground state.", "The crystal's structure is within 0.1 Å of space group P312.", "In our tests on five chlorides and bromides, the gap in r²SCAN with a U was up to 1.5 eV too narrow.", "With spin–orbit coupling a gap in r²SCAN+U+rVV10 is usually too narrow, so it needn't be nearer the real one than the gap without.", "r²SCAN+U+rVV10 can choose the wrong magnetic order, or give one to a crystal that really has none.", "With a U, an order of the d orbitals can distort a crystal far more than it really does."], "caution": "The crystal's structure or ground state is in some doubt; see the notes after the results.", "values": {"sites": {"Ir": {"isomer_shift_mm_per_s": -1.94, "quadrupole_splitting_mm_per_s": 0.29, "Vzz_1e21_V_per_m2": 1.89, "asymmetry": 0.17, "Vzz_axis": "at 51° to its shortest bond (to Cl)", "contact_hyperfine_field_T": null}}}, "structure": {"cell": {"a": 6.168, "b": 10.753, "c": 7.103, "beta": 90.06}, "sites": [["Tl", "2a", 0, 0, 0], ["Co", "2b", 0, 0.6669, 0.5], ["Ir", "2b", 0, 0.3337, 0.5], ["Cl", "4c", 0.1347, 0.4944, 0.6912], ["Cl", "4c", 0.1708, 0.1837, 0.6904], ["Cl", "4c", 0.1879, 0.8227, 0.689]], "relaxed_in": "r²SCAN+U+rVV10 (U = 2.3 eV on Co)", "starting_structure": "a calculated one from the Alexandria database"}, "ground_state": {"method": "r²SCAN+U+rVV10", "program": "dft", "energy_above_hull_meV_per_atom": 38, "magnetic_order": "antiferromagnetic", "kind_of_order_is_decided_in_this_method": false}, "notes_on_the_results": {"notes": ["The parameters are for atoms at rest. Velocities are for the γ ray of 73 keV. They are calculated without the U, on the structure and in the magnetic order that r²SCAN+U+rVV10 gave. The splitting has the sign of eQVzz, for the ground level's tabulated quadrupole moment Q of +751 mb (Stone, IAEA, INDC(NDS)-0833, 2021).", "At Ir the calculation gives a contact hyperfine field of size 1.4 T.", "By Löwdin's projections in the DFT code, Ir's d orbitals hold 7.65 electrons, and dxy + dx²−y² − (dxz + dyz)/2 − dz² is +0.02, with z along the axis of Vzz. These counts move charge from anions to cations, so they compare only between sites with like neighbours, and to about 0.03 electron. A positive imbalance makes Vzz more positive, but uneven p orbitals, which aren't counted, often outweigh it.", "The isomer shift is against Ir metal, from the density at the nucleus by a straight line that is fitted to the measured shifts of 7 sites. So few sites make the known error itself unsure, and five of them are complex ions, which we calculated in salts of our own choice.", "The remaining notes are on the crystal's structure and ground state.", "The crystal's relaxation began in space group P312 with 9 atoms in the primitive cell, and didn't keep that symmetry.", "The magnetic order is undecided, since the lowest states are too close to rank with confidence.", "The electrons with a U may settle in several states, and this is the lowest that a search found in this cell."]}, "run_times": {"this_property": ["r²SCAN+rVV10 single point with electric field gradients (18 atoms, 90 k-points, spin-polarised): 60 s on 16 vCPUs (Intel Xeon).", "r²SCAN+rVV10 single point, 3 runs (18 atoms, spin-polarised): from 92 s (24 k-points) to 4.4 min (90 k-points) on 16 vCPUs (Intel Xeon), summing to 8.4 min.", "Together these used 2.5 vCPU-hours."]}}